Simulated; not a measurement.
{"formula": "Rb2SrSn2Te4", "space_group": "C2/m", "property": "relaxed structure and formation energy", "method": {"name": "r²SCAN+rVV10", "program": "dft"}, "notes": ["A learned potential took the relaxation's first steps, and DFT finished it. No distortion of lower symmetry was looked for, except any that an order of spins or orbitals brings, so the crystal may be unstable against one.", "The values with spin–orbit coupling rest on a further run, with no atom moved. All the others leave it out.", "The hull is built from a list of measured and predicted phases of these elements, in the same method. Most of those were relaxed by a learned potential and then loosely by DFT, which in a few left the potential's cell as it was.", "A label such as Te1 counts that element's sites, in the structure's order.", "Our list of phases has no other structure of this formula, so none was compared.", "Without spin–orbit coupling, a narrow gap in r²SCAN+rVV10 of a compound of Sb, Te, Hg or Tl can be too wide as well as too narrow."], "values": {"formation_energy_eV_per_atom": -1.034, "energy_above_hull_meV_per_atom": 7, "cohesive_energy_eV_per_atom": 3.32, "band_gap_eV": 0.87, "gap_is_direct": false, "least_direct_gap_eV": 0.9, "density_g_per_cm3": 4.91, "volume_Å3_per_atom": 37.82, "magnetic_order": "none", "formation_energy_with_spin_orbit_eV_per_atom": -1.027, "band_gap_with_spin_orbit_eV": 0.81, "least_direct_gap_with_spin_orbit_eV": 0.82, "dimensions_of_bonding": 3, "is_polar": false, "nearest_neighbours_Å": {"Sn–Te": 2.84, "Sr–Te": 3.3, "Rb–Te": 3.64}, "neighbours": {"Rb": "7 Te (1 at 3.64 and 6 at 3.81 Å) and 1 Sn at 3.66 Å", "Sr": "6 Te (2 at 3.30 and 4 at 3.34 Å) [SrTe₆ octahedron, angles 84 to 96°]", "Sn": "3 Te (1 at 2.84 and 2 at 3.00 Å), 2 Sn at 3.25 Å and 1 Rb at 3.66 Å", "Te1": "2 Sn at 3.00 Å (96° apart), 1 Sr at 3.30 Å and 3 Rb (1 at 3.64 and 2 at 3.81 Å)", "Te2": "1 Sn at 2.84 Å, 2 Sr at 3.34 Å and 4 Rb at 3.81 Å"}, "shortest_distances_of_other_pairs_Å": {"Rb–Rb": 3.93}, "lowest_mixture_of_other_formulas": [{"formula": "Rb3SnTe3", "space_group": "C2/c", "share_of_atoms": 0.518, "formation_energy_eV_per_atom": -1.012, "structure_is_by_analogy": true}, {"formula": "SnTe", "space_group": "Fm-3m", "share_of_atoms": 0.222, "formation_energy_eV_per_atom": -0.283, "structure_is_from": "the Materials Project"}, {"formula": "SrTe", "space_group": "Fm-3m", "share_of_atoms": 0.222, "formation_energy_eV_per_atom": -2.04, "structure_is_from": "the Materials Project"}, {"formula": "Sn", "share_of_atoms": 0.037}], "energy_above_that_mixture_meV_per_atom": 7}, "structure": {"cell": {"a": 18.611, "b": 4.457, "c": 9.329, "beta": 118.39}, "sites": [["Rb", "4i", 0.1145, 0, 0.5457], ["Sr", "2a", 0, 0, 0], ["Sn", "4i", 0.2962, 0, 0.946], ["Te", "4i", 0.197, 0, 0.2618], ["Te", "4i", 0.4568, 0, 0.2148]], "relaxed_in": "r²SCAN+rVV10", "before_relaxation": {"source": "a calculated one from the Alexandria database", "space_group": "C2/m", "cell": {"a": 19.061, "b": 4.524, "c": 9.454, "beta": 117.72}, "sites": [["Rb", "4i", 0.1175, 0, 0.5499], ["Sr", "2a", 0, 0, 0], ["Sn", "4i", 0.3005, 0, 0.9525], ["Te", "4i", 0.1935, 0, 0.2542], ["Te", "4i", 0.4588, 0, 0.2153]]}}, "notes_on_the_results": {"notes": ["Through its 6 Te, Sr shares edges with 2 Sr and 4 Sn. Through its 3 Te, Sn shares edges with 2 Sr, and corners with 2 Sn (Sn–Te–Sn 96°). That count leaves out Rb.", "The formation energy is relative to bcc Rb, fcc Sr (ferromagnetic in r²SCAN+rVV10, unlike the real metal; the moments lower that metal by about 8 meV per Sr atom), grey Sn and trigonal Te.", "No moments survive from a start with parallel spins.", "The band gap is indirect, from a point near k = (0.04, 0.07, −0.01) to Γ. At their nearest, the two edges' k-points lie 0.10 Å⁻¹ apart. The least direct gap lies at Γ. Here k is in the reciprocal axes of the conventional cell."], "on_the_method": {"known_error": "On compounds with a large volume per atom in our tests, it missed measured formation enthalpies by 0.06 eV per atom and volumes by 1.7% on average. Its competing phases and elements may have used any of our builds. Put on one zero, their energies agreed within 0.13 meV per atom in nine of ten, but about one magnetic run in fifty ended in another state."}}, "run_times": {"relaxation_and_ground_state": ["The learned potential PET-MAD, first guess at the structure, which DFT may not use (9 atoms): 13 s on 4 vCPUs (Intel Xeon).", "r²SCAN+rVV10 single point, 2 runs (9 atoms): 16 s (40 k-points) and 24 s (36 k-points, spin-polarised) on 4 vCPUs (Intel Xeon).", "r²SCAN+rVV10 relaxation, 2 runs (9 atoms): 6 s (135 k-points, 2 steps) and 19 s (60 k-points, 8 steps) on 16 vCPUs (AMD EPYC).", "r²SCAN+rVV10 single point with band energies (9 atoms, 64 k-points, bands at 113 k-points): 18 s on 16 vCPUs (Intel Xeon).", "r²SCAN+rVV10 single point with band energies, 2 runs (9 atoms, 64 k-points): 25 s (bands at 15 k-points) and 26 s (bands at 20 k-points) on 4 vCPUs (Intel Xeon).", "r²SCAN+rVV10+SOC single point with band energies (9 atoms, 40 k-points, bands at 12 k-points): 22 s on 16 vCPUs (Intel Xeon).", "Together these used 24 vCPU-minutes."]}}